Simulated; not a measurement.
{"formula": "B6P", "space_group": "R-3m", "property": "relaxed structure and ground state", "method": {"name": "PBE0", "program": "dft", "in_general": "The crystal is relaxed with density functional theory in a plane-wave PAW code, using PBE0, a hybrid functional with a quarter of exact exchange, with spin. DFT starts from a learned potential's guess (PET-MAD or PET-OMat) where that lies near the starting structure, and from the starting structure too where the guess goes far. A few collinear magnetic orders are tried wherever a moment survives, and the relaxation keeps the starting symmetry unless such an order lowers it. All this is at 0 K, for perfectly ordered crystals, without zero-point energy, spin–orbit coupling, a Hubbard U or long-range dispersion forces. Here r²SCAN relaxes each crystal first and searches its magnetic orders. PBE0 then relaxes it again on a coarser k-mesh, and its energy is corrected to the usual mesh by the change that r²SCAN shows between the two. In HSE06, where we tested it, that leaves an error of about 2 meV per atom in an insulator, and up to 20 in a metal. Where both functionals give a crystal no moments and a gap of over 0.15 eV, and r²SCAN shows that the coarser mesh displaces its structure, that is corrected in the same way.", "caveats": ["Here k is in the reciprocal axes of the conventional cell. PBE0 is meant for wide gaps. In our tests, those that it put under 5 eV were 0.5 eV too wide on average, though ZnO's and AgCl's were a little too narrow."]}, "structure": {"cell": {"a": 5.965, "c": 11.791}, "sites": [["B", "18h", 0.1044, 0.8956, 0.3826], ["B", "18h", 0.1554, 0.8446, 0.5284], ["P", "6c", 0, 0, 0.0947]], "relaxed_in": "PBE0", "starting_structure": "a calculated one from the Materials Project", "before_relaxation": {"space_group": "R-3m", "cell": {"a": 5.979, "c": 11.828}, "sites": [["B", "18h", 0.1046, 0.8954, 0.3826], ["B", "18h", 0.1556, 0.8444, 0.5285], ["P", "6c", 0, 0, 0.0947]]}}, "values": {"volume_Å3_per_atom": 8.65, "density_g_per_cm3": 2.63, "formation_energy_eV_per_atom": -0.328, "band_gap_eV": 3.96, "least_direct_gap_eV": 4.2, "magnetic_order": "none"}, "notes_on_the_results": {"notes": ["Relaxed B₆P: space group R-3m, 14 atoms in the primitive cell, 8.65 Å³ per atom, 2.63 g/cm³", "Neighbours: B1 has 6 B at 1.73 to 1.87 Å. B2 has 5 B (2 at 1.74, 2 at 1.76 and 1 at 1.80 Å) and 1 P at 1.91 Å. P has 3 B at 1.91 Å and 1 P at 2.23 Å.", "Formation energy: −0.328 eV per atom, from α-rhombohedral B (space group R-3m) and black P (space group Cmce; measured enthalpies usually start from red P or else from white P, which lies higher).", "Magnetism: no moments.", "r²SCAN had relaxed the crystal to 8.72 Å³ per atom.", "Band gap (PBE0): 3.96 eV, indirect, from the zone-boundary point k = (0, 0, 1.5) to the zone-boundary point k = (0.5, 0, 0.5). The least direct gap is 4.20 eV, at the zone-boundary point k = (0.5, 0, 0.5). On this structure r²SCAN's gap is 2.71 eV, from a point near k = (0.25, 0, 0.23) to the zone-boundary point k = (0.5, 0, 0.5), and its least direct gap is 2.74 eV. Here k is in the reciprocal axes of the conventional cell. PBE0 is meant for wide gaps. In our tests, those that it put under 5 eV were 0.5 eV too wide on average, though ZnO's and AgCl's were a little too narrow."]}, "run_times": {"this_calculation": ["r²SCAN single point, 4 runs (14 atoms): from 4 s (50 k-points) to 7 s (7×7×7 k-mesh) on 4 vCPUs (AMD EPYC), summing to 23 s.", "r²SCAN relaxation (14 atoms, 80 k-points, 6 steps): 9 s on 4 vCPUs (AMD EPYC).", "PBE0 relaxation (14 atoms, 50 k-points, 6 steps): 12 s on 16 vCPUs (AMD EPYC).", "r²SCAN single point with band energies, 3 runs (14 atoms, 80 k-points): from 3 s (bands at 44 k-points) to 5 s (bands at 74 k-points) on 4 vCPUs (AMD EPYC), summing to 11 s.", "PBE0 single point with band energies (14 atoms, 80 k-points, bands at 4 k-points): 7 s on 16 vCPUs (AMD EPYC).", "Together these used 7.9 vCPU-minutes."]}}